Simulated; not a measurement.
{"material": "amorphous SiO₂/largely crystalline HfO₂ with an oxide layer of 75% Po and 25% Ra", "family": "dipole layers between amorphous silica and largely crystalline hafnia", "design": {"dopant": "Ra", "codopant": "Po", "share": 75}, "added_cations_1e14_per_cm2": {"Po": 5.44, "Ra": 1.81}, "method": "Learned potentials made this structure. NEP89 quenched the two films, and PET-MAD relaxed them, and then, with every mass set to 25 u, melted the middle of the stack at 5000 K, held it at 3200 K for 4.5 ps, cooled it to 1400 K in 9 ps and then to 100 K, and relaxed it. r²SCAN at 500 eV (PAW, Γ point, dipole correction) then relaxed it for up to 12 steps, towards 0.12 eV/Å. Atoms tagged 0 stayed where the potentials put them, and those tagged 2 moved as one body. The undoped stacks' and crystalline oxides' values were calculated beforehand in the DFT code, with the same PAW files. A threshold shift is the vacuum step of a blank, which is the same stack with a layer of HfO₂, less this stack's.", "check_against_measurements": "This method missed its check: for six elements, differences between mean shifts were 0.32 V off, where 0.25 was allowed and predicting no change gives 0.44. That supports a large change's direction, and not its size. The other quantities are unchecked. No measured shift was compared for Po. No measured shift was compared for Ra.", "limits": "There is no silicon channel, gate metal or fixed charge, and the layer was put at the interface by hand. The potentials have no explicit long-range electrostatics. PET-MAD's energies favour large dipoles more than r²SCAN's do, so it probably exaggerates differences between layers. The slab's free faces can set its gap. The melt's height is fixed by an assumed volume for each oxide, which the added thickness mostly repeats.", "note": "This is one small glass. Its step scatters from glass to glass by 0.6 to 1.2 V, depending on the layer, so only the mean of many is a prediction. A state's shares are as the DFT code divides it among the atoms, and another division would give other shares.", "zero_of_the_shifts": "The blank only adds HfO₂ to HfO₂, which should shift nothing, yet its vacuum step lies 0.26 ± 0.05 V from that of the stack with no layer, for an unknown cause. So the zero of these shifts is unsure by about that much, and those from the blank were mostly more negative than the measured ones.", "threshold_shift_of_all_cells_V": {"mean": -1.266, "standard_error": 0.074, "cells": 126, "mean_from_the_stack_with_no_layer": -0.997}, "r2SCAN": {"vacuum_step_hafnia_less_silica_eV": 0.431, "slab_gap_eV": 2.035, "highest_filled_state_shares": {"Si": 0.0, "O": 0.95, "Hf": 0.04, "Po": 0.0, "Ra": 0.0}, "lowest_empty_state_shares": {"Si": 0.02, "O": 0.5, "Hf": 0.01, "Po": 0.46, "Ra": 0.01}, "threshold_shift_V": -2.343, "largest_force_left_eV_per_angstrom": 0.172, "dopants": {"Po": {"effective_coordination_number": 3.92, "oxygen_bond_angstrom": 2.097, "share_of_its_oxygens_on_Si": 0.67, "share_of_its_oxygens_on_Hf": 0.24}, "Ra": {"effective_coordination_number": 6.76, "oxygen_bond_angstrom": 2.74, "share_of_its_oxygens_on_Si": 0.25, "share_of_its_oxygens_on_Hf": 0.83}}, "Si_O_Si_bridges": 41, "oxygens_on_one_Si": 15, "O_O_bonds": 0}, "structure_from_the_learned_potentials": {"cell_angstrom": [10.5, 10.5, 30.0], "elements": "Si Si O O O O Si Si O Si Si Si O O Si O O O O O Si Si Si O Si Si O O Si Si O Si O O O O O Si Si O O O O O O O O O O O Si O Si O O O Si O O O Si O O O O O O O O Si Si O O O O O O O O Hf Hf O Hf Hf O O Hf O O Hf Hf O O O Hf O O O O O O O Hf O O Hf Hf Hf Hf O O Hf Hf O O O Hf Hf O O O O O O Hf O O Hf Hf O O O O Hf O O Hf O O O Hf O Hf O Po Po O O Ra Po Po O O Po O Ra O O O O Po O O O O O", "tags": "0101000101110111110101010110000011101111000110111011010110100001100110101222221122222221122112121212111111122221122122211121221212122111112211111111111111111111111111", "positions_angstrom": [[0.085, 1.847, 6.42], [1.423, 7.096, 10.137], [5.733, 1.923, 9.083], [5.045, 1.042, 15.142], [9.48, 2.924, 5.789], [9.494, 8.159, 6.36], [8.336, 3.964, 6.416], [10.5, 0.765, 12.347], [6.788, 7.422, 6.131], [4.469, 8.596, 13.172], [6.854, 1.231, 9.992], [5.819, 8.913, 10.684], [6.843, 3.628, 5.842], [3.637, 7.437, 12.404], [5.843, 6.258, 14.171], [5.391, 0.739, 18.814], [2.066, 3.03, 16.704], [10.434, 0.293, 10.78], [8.656, 5.58, 6.312], [5.429, 4.374, 19.117], [0.212, 9.227, 6.712], [3.754, 0.749, 14.201], [4.4, 2.756, 8.688], [9.133, 1.386, 13.037], [8.275, 7.118, 6.792], [9.007, 7.066, 9.737], [5.162, 9.502, 12.043], [4.267, 8.167, 5.349], [3.259, 9.254, 6.099], [3.869, 7.798, 8.468], [1.657, 8.867, 5.988], [5.261, 3.991, 6.102], [6.228, 5.432, 15.521], [8.419, 5.983, 10.797], [1.178, 8.558, 10.79], [4.216, 2.88, 5.477], [4.361, 5.598, 13.851], [10.399, 9.555, 14.849], [6.922, 6.09, 11.445], [3.803, 3.13, 10.182], [1.594, 2.156, 5.871], [10.28, 0.24, 6.224], [2.362, 7.375, 8.895], [4.739, 8.194, 9.74], [3.57, 9.612, 14.053], [8.092, 7.309, 8.412], [8.332, 1.516, 9.405], [5.845, 5.042, 10.924], [6.579, 1.901, 11.455], [3.715, 9.208, 7.67], [8.898, 1.402, 14.663], [9.175, 8.604, 10.252], [5.203, 6.975, 6.028], [10.237, 2.057, 15.38], [8.313, 3.641, 7.997], [1.134, 1.93, 12.36], [0.058, 9.397, 9.946], [0.012, 2.103, 8.022], [0.031, 6.508, 9.506], [4.516, 6.73, 7.468], [3.172, 1.799, 6.148], [5.078, 5.465, 5.403], [3.427, 1.845, 7.759], [1.938, 6.037, 11.252], [9.884, 3.504, 10.171], [3.462, 0.288, 5.592], [4.916, 3.97, 7.715], [6.702, 7.672, 11.19], [6.63, 10.115, 9.994], [9.313, 2.744, 8.89], [2.974, 5.954, 12.733], [0.502, 9.185, 8.33], [0.422, 2.48, 20.769], [4.34, 4.29, 22.838], [1.863, 2.534, 24.596], [4.672, 6.039, 24.65], [9.922, 2.532, 24.65], [1.863, 6.037, 24.597], [7.96, 1.234, 18.67], [9.477, 5.947, 19.39], [3.229, 9.536, 23.123], [7.112, 9.538, 24.594], [5.817, 7.785, 24.224], [0.566, 4.282, 24.226], [4.34, 0.787, 22.839], [1.812, 7.787, 22.637], [0.565, 7.783, 24.224], [5.669, 9.605, 20.677], [2.423, 1.233, 15.005], [0.568, 0.782, 24.226], [8.48, 9.535, 23.123], [1.81, 6.305, 13.871], [8.241, 5.967, 21.044], [9.592, 0.784, 22.838], [4.285, 2.661, 19.431], [7.062, 7.783, 22.637], [2.898, 7.742, 19.031], [1.863, 9.534, 24.596], [8.06, 7.382, 18.949], [7.114, 6.038, 24.597], [2.846, 1.154, 18.986], [2.977, 9.619, 20.904], [6.858, 4.328, 20.544], [5.359, 7.851, 18.92], [2.99, 4.27, 19.129], [1.459, 7.768, 20.443], [1.571, 4.282, 20.53], [3.228, 6.039, 23.123], [5.815, 0.785, 24.225], [4.671, 9.535, 24.65], [7.11, 2.534, 24.595], [4.161, 9.487, 19.221], [1.93, 0.921, 17.117], [9.923, 6.033, 24.648], [1.812, 4.286, 22.64], [5.748, 2.49, 20.78], [8.479, 2.532, 23.124], [8.479, 6.034, 23.123], [4.669, 2.539, 24.651], [8.159, 9.59, 20.894], [2.998, 2.561, 21.043], [0.509, 9.569, 20.318], [9.59, 4.281, 22.839], [8.276, 2.486, 20.976], [3.229, 2.538, 23.123], [7.062, 0.785, 22.639], [10.265, 7.954, 14.947], [5.814, 4.287, 24.226], [9.489, 2.623, 19.303], [7.059, 4.287, 22.64], [5.721, 6.12, 20.81], [1.812, 0.788, 22.638], [9.59, 7.784, 22.836], [6.835, 7.846, 20.472], [0.791, 9.94, 16.151], [2.953, 6.043, 20.981], [6.895, 0.745, 20.484], [0.123, 4.302, 12.675], [4.341, 7.787, 22.836], [9.922, 9.533, 24.65], [1.528, 0.786, 20.515], [8.208, 4.262, 19.031], [4.26, 6.052, 19.377], [10.448, 4.987, 15.323], [1.255, 3.645, 11.117], [1.287, 3.253, 14.812], [0.352, 1.182, 18.456], [4.008, 5.767, 17.172], [9.358, 9.423, 18.216], [4.542, 4.264, 16.015], [6.345, 1.014, 16.773], [2.949, 4.284, 12.499], [5.394, 2.755, 17.262], [10.242, 6.135, 13.686], [0.322, 7.336, 18.681], [2.272, 7.625, 16.447], [8.948, 10.31, 15.124], [3.299, 9.912, 17.313], [0.186, 4.27, 18.976], [5.531, 7.862, 14.212], [5.021, 3.194, 11.964], [0.406, 6.026, 20.863], [0.415, 10.054, 13.375], [7.034, 5.944, 13.1], [3.925, 1.542, 12.816], [7.581, 2.055, 15.305]]}, "structure_after_r2SCAN": {"cell_angstrom": [10.5, 10.5, 30.0], "elements": "Si Si O O O O Si Si O Si Si Si O O Si O O O O O Si Si Si O Si Si O O Si Si O Si O O O O O Si Si O O O O O O O O O O O Si O Si O O O Si O O O Si O O O O O O O O Si Si O O O O O O O O Hf Hf O Hf Hf O O Hf O O Hf Hf O O O Hf O O O O O O O Hf O O Hf Hf Hf Hf O O Hf Hf O O O Hf Hf O O O O O O Hf O O Hf Hf O O O O Hf O O Hf O O O Hf O Hf O Po Po O O Ra Po Po O O Po O Ra O O O O Po O O O O O", "tags": "0101000101110111110101010110000011101111000110111011010110100001100110101222221122222221122112121212111111122221122122211121221212122111112211111111111111111111111111", "positions_angstrom": [[0.085, 1.847, 6.42], [1.444, 7.163, 10.166], [5.733, 1.923, 9.083], [4.618, 1.545, 15.502], [9.48, 2.924, 5.789], [9.494, 8.159, 6.36], [8.336, 3.964, 6.416], [10.488, 0.875, 12.244], [6.788, 7.422, 6.131], [4.445, 8.772, 13.215], [6.848, 1.267, 10.024], [5.786, 8.97, 10.692], [6.843, 3.628, 5.842], [3.512, 7.628, 12.554], [5.886, 6.407, 14.128], [5.231, 1.011, 18.621], [2.003, 3.183, 16.585], [10.443, 0.369, 10.683], [8.656, 5.58, 6.312], [5.256, 4.632, 19.116], [0.212, 9.227, 6.712], [3.658, 0.976, 14.316], [4.4, 2.756, 8.688], [9.113, 1.533, 12.848], [8.275, 7.118, 6.792], [9.017, 7.097, 9.737], [5.066, 9.611, 11.986], [4.267, 8.167, 5.349], [3.259, 9.254, 6.099], [3.869, 7.798, 8.468], [1.657, 8.867, 5.988], [5.261, 3.991, 6.102], [6.26, 5.664, 15.516], [8.389, 6.034, 10.777], [1.188, 8.632, 10.778], [4.216, 2.88, 5.477], [4.451, 5.687, 13.726], [10.279, 9.71, 14.751], [6.913, 6.18, 11.45], [3.796, 3.162, 10.158], [1.594, 2.156, 5.871], [10.28, 0.24, 6.224], [2.362, 7.375, 8.895], [4.749, 8.19, 9.736], [3.698, 9.835, 14.169], [8.092, 7.309, 8.412], [8.325, 1.546, 9.433], [5.804, 5.162, 10.952], [6.53, 1.968, 11.455], [3.715, 9.208, 7.67], [8.762, 1.56, 14.464], [9.186, 8.635, 10.243], [5.203, 6.975, 6.028], [10.061, 2.246, 15.236], [8.313, 3.641, 7.997], [1.145, 2.026, 12.239], [0.058, 9.444, 9.928], [0.012, 2.103, 8.022], [0.05, 6.532, 9.57], [4.516, 6.73, 7.468], [3.172, 1.799, 6.148], [5.078, 5.465, 5.403], [3.427, 1.845, 7.759], [2.005, 6.156, 11.286], [9.912, 3.534, 10.128], [3.462, 0.288, 5.592], [4.916, 3.97, 7.715], [6.696, 7.77, 11.241], [6.627, 10.152, 10.002], [9.313, 2.744, 8.89], [2.991, 6.055, 12.779], [0.502, 9.185, 8.33], [0.292, 2.745, 20.674], [4.207, 4.565, 22.775], [1.731, 2.81, 24.532], [4.54, 6.315, 24.586], [9.79, 2.808, 24.587], [1.731, 6.312, 24.533], [7.793, 1.558, 18.532], [9.321, 6.216, 19.344], [3.097, 9.812, 23.06], [6.98, 9.814, 24.531], [5.685, 8.061, 24.161], [0.433, 4.557, 24.162], [4.207, 1.063, 22.776], [1.679, 8.063, 22.574], [0.432, 8.058, 24.161], [5.519, 9.918, 20.57], [2.149, 1.333, 14.838], [0.436, 1.058, 24.162], [8.348, 9.811, 23.059], [1.808, 6.274, 13.937], [8.094, 6.234, 20.984], [9.46, 1.059, 22.774], [4.11, 2.921, 19.406], [6.93, 8.058, 22.574], [2.763, 7.99, 19.028], [1.731, 9.81, 24.532], [7.898, 7.626, 18.892], [6.981, 6.314, 24.534], [2.706, 1.402, 18.915], [2.84, 9.905, 20.841], [6.728, 4.585, 20.493], [5.219, 8.115, 18.882], [2.827, 4.525, 19.029], [1.302, 8.035, 20.412], [1.429, 4.562, 20.468], [3.096, 6.314, 23.06], [5.682, 1.061, 24.162], [4.539, 9.811, 24.586], [6.977, 2.81, 24.531], [3.99, 9.728, 19.145], [1.773, 1.075, 17.054], [9.79, 6.309, 24.584], [1.68, 4.561, 22.576], [5.606, 2.721, 20.7], [8.346, 2.808, 23.06], [8.347, 6.309, 23.059], [4.537, 2.815, 24.588], [8.015, 9.873, 20.81], [2.858, 2.839, 20.976], [0.371, 9.841, 20.255], [9.457, 4.557, 22.776], [8.148, 2.75, 20.884], [3.097, 2.814, 23.059], [6.929, 1.06, 22.575], [10.14, 8.099, 14.816], [5.682, 4.562, 24.163], [9.372, 2.904, 19.214], [6.927, 4.563, 22.576], [5.59, 6.395, 20.766], [1.68, 1.064, 22.575], [9.458, 8.06, 22.772], [6.701, 8.119, 20.414], [0.621, 10.097, 16.073], [2.805, 6.283, 20.924], [6.768, 1.004, 20.443], [0.076, 4.443, 12.582], [4.208, 8.063, 22.773], [9.79, 9.809, 24.586], [1.391, 1.036, 20.468], [8.062, 4.531, 18.964], [4.137, 6.337, 19.356], [10.298, 5.126, 15.279], [1.224, 3.762, 11.115], [1.187, 3.346, 14.757], [0.205, 1.45, 18.335], [4.041, 6.046, 17.133], [9.189, 9.681, 18.118], [4.648, 4.513, 16.098], [6.315, 1.331, 16.804], [2.945, 4.363, 12.496], [5.738, 3.212, 17.286], [10.243, 6.26, 13.686], [0.179, 7.583, 18.64], [1.94, 7.682, 16.561], [8.823, 10.467, 14.928], [3.064, 10.065, 17.28], [0.049, 4.548, 18.896], [5.59, 8.004, 14.123], [4.986, 3.278, 11.943], [0.254, 6.288, 20.82], [0.358, 10.166, 13.277], [7.093, 6.033, 13.091], [3.982, 1.702, 12.912], [7.4, 2.191, 14.993]]}, "run_times": ["melt and quench of 2 cells with the learned potential PET-MAD, 64 runs (166 atoms): 2,063 to 6,003 s each on 4 vCPUs (AMD EPYC, Intel Xeon).", "r²SCAN relaxation, 128 runs (166 atoms): 557 to 3,109 s each on 16 vCPUs (AMD EPYC, Intel Xeon).", "HSE06 single point, 4 runs (166 atoms): 847 to 1,569 s each on 16 vCPUs (AMD EPYC, Intel Xeon)."]}